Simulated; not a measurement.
{"formula": "Ca3SnO", "space_group": "Pm-3m", "property": "point defect", "of": {"defect": "interstitial H"}, "method": {"name": "HSE06 supercell at one k-point, with the atoms held where r²SCAN left them after a search in PBEsol, and corrected for its size", "program": "VASP 6.6.1, with our DFT code for the band gap and the permittivities, our DFT code for the step to the valence-band top, and pydefect 0.10.1 for the correction", "known_error": "Hydrogen's levels were 0.09 eV from measured ones on average in eight semiconductors. Any check of this hybrid's levels against measurement, here or in the notes, used r²SCAN's step from the supercell's highest filled level to the valence-band top. None was repeated with the hybrid's own step, which is used here. That step is calculated in our DFT code, and is taken to be the same in VASP."}, "notes": ["Charges from +1 to −1 were calculated, in a supercell of 50 atoms whose images lie 10.8 Å apart. There, at one mean-value k-point, away from Γ, VASP relaxed twelve defect structures with PBEsol, and then, with r²SCAN, the best at each charge that the defect held. A relaxation stops, often at its first step in the second functional, once it is predicted to gain under 4 meV more in the first or 8 meV in the second, and that gain is counted. One that runs out of steps may have up to 50 meV left. The size correction (after Kumagai and Oba) uses a static permittivity of 26, from our DFT code's perturbation theory with r²SCAN. That functional gives this crystal a direct gap of only 0.14 eV, so the permittivity is a rough one, from a coarse k-mesh that avoids the points of high symmetry.", "Only its likeliest places were calculated, so a lower one may have been missed. Only the nearest neighbours are listed, so longer bonds may be left out.", "The values leave out spin–orbit coupling.", "The remaining notes are on the crystal's structure and ground state.", "With spin–orbit coupling a gap in r²SCAN is usually too narrow, so it needn't be nearer the real one than the gap without."], "caution": "Some of these results are doubtful; see the notes after them.", "structure": {"cell": {"a": 4.817}, "sites": [["Ca", "3c", 0, 0.5, 0.5], ["Sn", "1a", 0, 0, 0], ["O", "1b", 0.5, 0.5, 0.5]], "relaxed_in": "r²SCAN", "starting_structure": "a measured one from the Crystallography Open Database"}, "values": {"host_band_gap_eV": 0.37, "stable_charges": [1, -1], "further_charges_may_be_stable": true, "transition_levels": [{"charges": "+1/-1", "above_valence_band_eV": 0.3, "below_conduction_band_eV": 0.07}]}, "ground_state": {"method": "r²SCAN", "program": "our DFT code", "energy_above_hull_meV_per_atom": 0, "magnetic_order": "none"}, "notes_on_the_results": {"notes": ["VASP then ran HSE06 on three of the defect's structures and on the perfect cell, with the atoms held. Those are the states that were stable in r²SCAN or might become so, and the hybrid hasn't tested any other charge. The valence-band top is the perfect cell's highest level, moved by HSE06's own step from its k-point to the true top, and the gap of 0.4 eV is HSE06's by our DFT code. The step from the perfect cell's highest filled level to the valence-band top is 0.69 eV, by two HSE06 runs in our DFT code on r²SCAN's structures: the perfect supercell at its one k-point, and the crystal's own cell on a k-mesh. Having only one k-point shifts that level, usually downwards through the exact exchange, and counting the step from it cancels that error.", "As the Fermi level rises through the gap, the defect's charge goes from +1 to −1. (+1/−1) lies 0.30 eV above the valence-band top and 0.07 eV below the conduction-band bottom. It takes more than one electron at once, but there the charge 0 lies 0.01 eV higher, so near that a negative U isn't shown.", "Counting from the valence-band top, the study from r²SCAN's energies, in the same gap, has (+1/0) at 0.25 eV; (0/−1) at 0.28 eV.", "At a charge of +1, it has 1 Sn at 1.92 Å. At a charge of −1, it has 4 Ca at 2.30 to 2.32 Å and 2 Sn at 2.62 Å.", "The level (+1/−1) lies so near the conduction-band bottom that the charge −1 may not be stable.", "The remaining notes are on the crystal's structure and ground state.", "In r²SCAN, a gap as narrow as this crystal's is often half the real one, or less."]}, "run_times": {"this_property": ["Our DFT code, HSE06 single point (5 atoms, 128 k-points): 9 s on 16 vCPUs (AMD EPYC).", "Our DFT code, HSE06 single point with band energies, 4 runs (5 atoms, 128 k-points, bands at 2 k-points): 16 to 19 s each on 16 vCPUs (AMD EPYC), summing to 69 s.", "Our DFT code, r²SCAN single point with band energies (5 atoms, 256 k-points, bands at 4 k-points): 5 s on 4 vCPUs (AMD EPYC).", "Our DFT code, r²SCAN DFPT permittivity and Born charges with their ground state (5 atoms, 5×5×5 k-mesh): 31 s on 4 vCPUs (AMD EPYC).", "Our DFT code, r²SCAN DFPT Γ-point phonons with their ground state (5 atoms, 5×5×5 k-mesh): 1.7 min on 4 vCPUs (AMD EPYC).", "pydefect, finite-size charge corrections, 14 runs: 2 to 3 s each on 4 vCPUs (AMD EPYC), summing to 30 s.", "Our DFT code, HSE06 single point of the perfect supercell for the step to the valence-band top (50 atoms, 1 k-point): 22 s on 16 vCPUs (Intel Xeon).", "Our DFT code, HSE06 single point with band edges for the step to the valence-band top (5 atoms, 125 k-points): 9 s on 16 vCPUs (Intel Xeon).", "Its runs, timed or not, include those on the perfect crystal, and the semilocal search for the defect's structures."]}}